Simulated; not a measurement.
{"formula": "Sr2AlV11O22", "space_group": "Amm2", "property": "effective masses", "method": {"name": "r²SCAN+U without spin–orbit coupling or phonons, as the bare bands' conductivity masses, averaged over each edge's carriers at 300 K", "program": "The DFT code and BoltzTraP2 26.3.1"}, "notes": ["A carrier's mass is the harmonic mean over directions.", "The distance to the next band is the least at one k-point, among the states within 0.1 eV of the edge.", "The moments are held in their order, which a real crystal may have lost at 300 K. Another order, even of nearly the same energy, can halve or double a heavy mass.", "Values are capped at 50 mₑ. A heavier mass is only rough, and the interpolation's noise can make it far too light.", "These masses can depend strongly on the U, and with the same U two codes differed by a quarter in one of our tests. Real carriers in such a crystal may hop as small polarons, which are left out.", "The remaining notes are on the crystal's structure and ground state.", "In our tests on oxides, the gap in r²SCAN with a U missed measured ones by 0.5 eV on average, and was about as often too wide as too narrow.", "r²SCAN+U can choose the wrong magnetic order, or give one to a crystal that really has none."], "caution": "Some of these results are doubtful; see the notes after them.", "structure": {"cell": {"a": 13.135, "b": 5.747, "c": 10.077}, "sites": [["Sr", "2a", 0, 0, -0.0018], ["Sr", "2b", 0.5, 0, 0.3363], ["Al", "2a", 0, 0, 0.3339], ["V", "2b", 0.5, 0, 0.0007], ["V", "4c", 0.0996, 0, 0.6639], ["V", "4c", 0.2486, 0, 0.1676], ["V", "4c", 0.3963, 0, 0.6702], ["V", "8f", 0.2487, 0.2498, 0.4172], ["O", "2a", 0, 0, 0.5076], ["O", "2b", 0.5, 0, 0.8194], ["O", "4c", 0.1621, 0, 0.3382], ["O", "4c", 0.1705, 0, 0.8413], ["O", "4c", 0.3278, 0, 0.4925], ["O", "4c", 0.3345, 0, -0.0042], ["O", "4d", 0, 0.2334, 0.7448], ["O", "4e", 0.5, 0.2206, 0.5936], ["O", "8f", 0.1688, 0.2416, 0.0787], ["O", "8f", 0.3303, 0.2398, 0.2564]], "relaxed_in": "r²SCAN+U (U = 1 eV on V)", "starting_structure": "a calculated one from the Materials Project"}, "values": {"electron_mass_mₑ": 10, "electron_masses_by_direction_mₑ": {"along b": 3.7, "along c": 32, "along a": "over 50"}, "electron_density_of_states_mass_mₑ": 5.9, "effective_density_of_conduction_states_at_300_K_per_cm3": 3.6e+20, "distance_to_the_next_conduction_band_of_its_spin_eV": 0.03, "hole_mass_mₑ": 13, "hole_masses_by_direction_mₑ": {"along c": 7.7, "along b": 9.8, "along a": "over 50"}, "hole_density_of_states_mass_mₑ": 9.5, "effective_density_of_valence_states_at_300_K_per_cm3": 7.3e+20, "distance_to_the_next_valence_band_of_its_spin_eV": 0.0}, "ground_state": {"method": "r²SCAN+U", "program": "dft", "energy_above_hull_meV_per_atom": 15, "magnetic_order": "antiferromagnetic"}, "notes_on_the_results": {"notes": ["Electrons: 3.70 mₑ along b, 31.9 along c and over 100000 along a, with a harmonic mean of 9.95. Their density-of-states mass, with all bands and valleys, is 5.94 mₑ. At the edge's own wavevector, the next band of its spin lies 0.04 eV higher. Among the states within 0.1 eV of the edge, that vertical distance falls to about 0.03 eV.", "Holes: 7.73 mₑ along c, 9.76 along b and over 26000 along a, with a harmonic mean of 12.9. Their density-of-states mass, with all bands and valleys, is 9.45 mₑ. At the edge's own wavevector, the next band of its spin lies 0.07 eV lower. Among the states within 0.1 eV of the edge, that vertical distance falls to zero.", "The gap of these bands, 0.35 eV, is well under HSE06's, 1.31, but HSE06 can overstate the gaps of such compounds, so either may be the nearer.", "The real crystal may be a metal, without these band edges.", "The magnetic cell is twice as large as the crystal's primitive cell. That folds the bands, so the next band can be the same one, brought from another wavevector.", "The remaining notes are on the crystal's structure and ground state.", "The crystal's structure is within 0.1 Å of space group P-6m2."], "on_the_method": {"known_error": "We have no test on magnets or on bands as narrow as its electrons' and holes', whose masses depend strongly on the functional and the U, and whose real carriers often hop as small polarons."}}, "run_times": {"this_property": ["r²SCAN+U single point with band energies, 7 runs (72 atoms, 126 k-points, spin-polarised): from 4.4 min (bands at 1 k-point) to 14 min (bands at 156 k-points) on 16 vCPUs (AMD EPYC), summing to 69 min.", "BoltzTraP2, band interpolation and Boltzmann transport (72 atoms, 36 bands, 159 irreducible k-points): 7 s on 4 vCPUs (Intel Xeon).", "Together these used 18 vCPU-hours."]}}